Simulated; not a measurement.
{"formula": "VWSb", "space_group": "I4/mmm", "property": "magnetocrystalline anisotropy and orbital moments", "method": {"name": "r²SCAN with spin–orbit coupling, in the projected form, by second variation, summed by tetrahedra", "program": "dft", "known_error": "On 20 ferromagnetic metals in our tests, given their measured structures and orders, it had the measured easy direction for 16 and the anisotropy constant within a factor of two for 10, but another order can reverse its sign. r²SCAN has no unique form for spins that can tilt. On 60 random magnets with small cells, in the DFT code but with smearing, older PAW data and coarser k-meshes, the spin–orbit part in its multicollinear form, which we trust less, differed from the projected form's by a median of 21%, and had the other sign for 6. In the projected form, second variation came within 10% of self-consistent runs for 56 of the 58 of those that had both."}, "notes": ["With so heavy an element, second variation can be a third off a self-consistent result.", "The anisotropy is for 0 K, and includes the dipolar energy. We haven't tested the orbital moments against measurements.", "The remaining notes are on the crystal's structure and ground state.", "r²SCAN+rVV10 can give a metal moments that are too large, or that the real one lacks, and can choose the wrong order."], "values": {"anisotropy_constant_MJ_per_m3": -1.62, "anisotropy_energy_meV_per_magnetic_atom": -0.58, "easy_plane_at_right_angles_to": "c", "direction_is_clear_of_the_k_point_error": true, "orbital_moments_μB": {"spins along c": {"V": 0.011, "W": -0.011}, "spins along a": {"V": -0.034, "W": -0.004}}}, "structure": {"cell": {"a": 3.192, "c": 22.545}, "sites": [["V", "4e", 0, 0, 0.1539], ["W", "4e", 0, 0, 0.2857], ["Sb", "4e", 0, 0, 0.4206]], "relaxed_in": "r²SCAN+rVV10", "starting_structure": "a calculated one from the Alexandria database"}, "ground_state": {"method": "r²SCAN+rVV10", "program": "dft", "energy_above_hull_meV_per_atom": 147, "magnetic_order": "antiferromagnetic"}, "notes_on_the_results": {"notes": ["In the calculated order, spins are parallel out to 6.65 Å, and opposed in all of the V–V pairs at 6.94 Å and in none at 7.14 Å. The real crystal's pattern can be another.", "Spin–orbit coupling is added to the collinear state by second variation. In r²SCAN the spin moments within atomic spheres are V ±0.56, W ±0.08 μB.", "The spins lie in the plane at right angles to c. Along c they cost 0.58 meV per magnetic atom more, so K = −1.62 MJ/m³, to within about 0.02 from the k-points and how they are summed.", "In meV per magnetic atom, the energy along a less that along c is made of −0.59 from spin–orbit coupling in second variation with smearing, +0.01 from removing the smearing and +0.00 from the dipolar fields between the atoms (without a sample's shape). Half the change in each element's spin–orbit energy is V −0.10, W −0.54, Sb −0.02. That splits what two elements cause together equally between them, and would add up to the first part if second order were exact.", "Orbital moments are means over a site's atoms, projected on orthogonalised (Löwdin) atomic orbitals, in second variation, and positive where parallel to the atom's spin.", "The dipolar part is summed over the spin density of the run without spin–orbit coupling. It leaves out each atom's field on itself, taking an atom to be all the points that lie nearest to it.", "In its projected form, r²SCAN sees the spin density only along the direction that is being tested, so a tilt of the spins away from that direction has no exchange field.", "The finest k-mesh has 1,296 points. The directions' energies are summed on it by tetrahedra, which have no smearing but converge more slowly with the k-mesh. The density, the spin and orbital moments and the elements' shares have a Gaussian smearing of 0.1 eV. The PAW data and the cutoff, of 429 eV, are the defaults of the DFT code."]}, "run_times": {"this_property": ["r²SCAN single point (12 atoms, 162 k-points, spin-polarised): 23 s on 4 vCPUs (Intel Xeon).", "NumPy and SciPy, dipolar sum over the spin density: 6 s on 4 vCPUs (Intel Xeon).", "r²SCAN single point with force-theorem magnetic anisotropy, continued from the converged state, 2 runs (12 atoms, 162 k-points, spin-polarised): 85 s and 4.3 min (1,296-point k-mesh for the non-self-consistent bands) on 4 vCPUs (Intel Xeon).", "Together these used 25 vCPU-minutes."]}}